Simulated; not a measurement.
{"formula": "Mo5Cr", "space_group": "Cmmm", "property": "magnetic ground state among collinear orders", "method": {"name": "r²SCAN", "program": "dft", "known_error": "On metals of V to Ni other than oxides and halides in our tests, it told rightly whether a magnet has a net moment or is an antiferromagnet in 82 of 96, made strong magnets' net moments 14% too large on average, and gave moments to 13 of 22 that have no magnetic order. Its competing phases and elements may have used any of our builds. Put on one zero, their energies agreed within 0.13 meV per atom in nine of ten, but about one magnetic run in fifty ended in another state."}, "notes": ["The moments are spins alone, and a site's is that within a sphere whose radius is about 0.4 of its atom's shortest bond.", "A label such as Mo1 counts that element's sites, in the structure's order.", "r²SCAN puts the magnetic metals Cr, Fe and Co too low in energy beside many of their compounds, so one that has been made can seem unstable, most of all where that element is among its competing phases.", "Plain r²SCAN's moments in the antiferromagnetic metals that we tested were about right where the measured ones are large, but 1 to 2 μB too high where those are about 2 μB or less. Plain r²SCAN also gives moments, small or large, to many metals that have no magnetic order."], "caution": "Some of these results are doubtful; see the notes after them.", "values": {"magnetic_order": "antiferromagnetic", "kind_of_order_is_decided_in_this_method": true, "net_moment_μB_per_formula_unit": 0.0, "site_moments_μB": {"Mo1": [0.5, -0.5], "Mo2": [0.23, -0.23], "Mo3": [0.38, -0.38], "Cr": [1.4, -1.4]}, "list_of_orders": [{"order": "the ground state's order (spins opposed in all of the Cr–Mo1 pairs at 2.69 Å and all of the Mo1–Mo1 pairs at 6.75 Å)", "energy_meV_per_magnetic_atom": -30}, {"order": "parallel spins (0.2 μB on Mo and 0.5 μB on Cr)", "energy_meV_per_magnetic_atom": -1.8}, {"order": "no moments", "energy_meV_per_magnetic_atom": 0}]}, "structure": {"cell": {"a": 3.119, "b": 13.205, "c": 4.402}, "sites": [["Mo", "2a", 0, 0, 0], ["Mo", "4i", 0, 0.3357, 0], ["Mo", "4j", 0, 0.1655, 0.5], ["Cr", "2c", 0.5, 0, 0.5]], "relaxed_in": "r²SCAN", "starting_structure": "a calculated one from the Alexandria database"}, "ground_state": {"method": "r²SCAN", "program": "dft", "energy_above_hull_meV_per_atom": 86}, "notes_on_the_results": {"notes": ["By their coarse meshes of k-points, the list's energies can be several meV off.", "Spins are parallel out to 6.24 Å, and opposed in all of the Cr–Cr pairs at 6.78 Å and in none at 7.63 Å. The spins form alternating (010) layers, 6.6 Å apart.", "This is the lowest state found from 14 collinear starts. The list's distances and energies, per Cr, are from rougher runs with fewer k-points, on the structure relaxed from parallel spins. With the two compared states relaxed and with the full k-points, this state lies 52 meV per Cr below parallel spins."]}}